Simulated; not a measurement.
{"formula": "Th2N2Po", "space_group": "I4/mmm", "property": "electric field gradients and quadrupole couplings", "method": {"name": "r²SCAN", "program": "dft", "known_error": "In our tests on 74 crystals, 83 quadrupole couplings of various elements lay typically 10% from the measured ones, and within 25% four times in five, though small ones can be far off."}, "notes": ["The gradients are for atoms at rest. Vzz is the tensor's principal value of largest size. A coupling is the size of eQVzz/h, for the isotope's tabulated quadrupole moment Q (Stone, IAEA, INDC(NDS)-0833, 2021).", "Spin–orbit coupling is left out, which can move the gradients at and beside Th and Po. In our tests it moved some heavy elements' by next to nothing, and Bi's in Bi₂Se₃ by over half.", "We haven't compared a gradient at Th and Po with measurement, so the known error doesn't cover it.", "The remaining notes are on the crystal's structure and ground state.", "Rough estimates, from structures that learned potentials relaxed, put some other structures of this formula higher, and DFT didn't calculate them.", "Nearly all the compounds of Po from which the hull is built are copies of like elements' compounds, so a missing competing phase is likelier than usual.", "Without spin–orbit coupling, the gap in r²SCAN of a compound of Pb, Bi or Po can be far wider than the real one, as it is in PbTe and Bi₂Te₃.", "With spin–orbit coupling a gap in r²SCAN is usually too narrow, so it needn't be nearer the real one than the gap without."], "values": {"sites": {"Th": {"Vzz_1e21_V_per_m2": 34.5, "asymmetry": 0.0, "isotope": "229Th", "quadrupole_coupling_size_MHz": 2593, "highest_NQR_line_MHz": 778}, "N": {"Vzz_1e21_V_per_m2": 0.67, "asymmetry": 0.0, "Vzz_axis": "along c", "isotope": "14N", "quadrupole_coupling_size_MHz": 0.331, "highest_NQR_line_MHz": 0.248}, "Po": {"Vzz_1e21_V_per_m2": -1.36, "asymmetry": 0.0}}}, "structure": {"cell": {"a": 4.135, "c": 13.374}, "sites": [["Th", "4e", 0, 0, 0.3341], ["N", "4d", 0, 0.5, 0.25], ["Po", "2a", 0, 0, 0]], "relaxed_in": "r²SCAN", "starting_structure": "a guess, made by putting other elements into another crystal's structure, with its cell estimated from like compounds, by learned potentials and a fit to DFT's volumes"}, "ground_state": {"method": "r²SCAN", "program": "dft", "energy_above_hull_meV_per_atom": 0, "magnetic_order": "none"}, "notes_on_the_results": {"notes": ["By Löwdin's projections, N's p orbital along the axis of Vzz holds 1.37 electrons, and the two across it 1.35 each on average. These counts move charge from anions to cations, so they compare only between sites with like neighbours, and to about 0.03 electron. In our tests an imbalance of under 0.2 electron followed the gradient poorly."]}, "run_times": {"this_property": ["r²SCAN single point with electric field gradients (5 atoms, 400 k-points): 5 s on 4 vCPUs (AMD EPYC).", "r²SCAN single point (5 atoms, 400 k-points): 18 s on 4 vCPUs (Intel Xeon).", "Together these used 92 vCPU-seconds."]}}